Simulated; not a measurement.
{"formula": "Cs2S2O8", "space_group": "P2_1/c", "property": "Seebeck coefficient against doping and temperature", "of": {"carriers": "electrons"}, "method": {"name": "Boltzmann equation at a constant relaxation time, on r²SCAN's bands with spin–orbit coupling", "program": "The DFT code and BoltzTraP2 26.3.1", "known_error": "In our only tests with gaps over 1 eV in r²SCAN, on three oxides and TiCoSb, whose gaps reach 2.2 eV, it fell short of all 14 measured coefficients, typically by a third. Our checks add no k-points between the lines that a note describes, so a value can occasionally be off by several times what they show, above all where many bands cross near an edge, as in a supercell."}, "notes": ["Each mass is that of one parabolic band with as many electrons and the same conductivity or Seebeck coefficient.", "While one sign of carrier conducts, the coefficient depends on how the relaxation time changes with energy, and not on its length. The second set of values has scattering in proportion to the density of states, which in doped crystals missed measurements by more, nearly always falling short, and sometimes had the wrong sign.", "The highest power factor is sought among the dopings of 10¹⁷ to 10²¹ per cm³ that give the coefficient the carriers' own sign, and leave the Fermi level within 0.5 eV of the gap.", "Doping only moves the Fermi level in the static crystal's bands, which is crude at 10²¹ per cm³. Phonon drag and polarons are left out, and whether the crystal can be so doped or so heated isn't calculated.", "The remaining notes are on the crystal's structure and ground state.", "The gap in r²SCAN is typically 20 to 30% too narrow, by our tests."], "caution": "Some of these results are doubtful; see the notes after them.", "structure": {"cell": {"a": 6.466, "b": 8.428, "c": 9.923, "beta": 125.42}, "sites": [["Cs", "4e", 0.0871, 0.1232, 0.354], ["S", "4e", 0.4256, 0.6353, 0.6343], ["O", "4e", 0.2536, 0.5766, 0.6707], ["O", "4e", 0.3097, 0.1448, 0.7264], ["O", "4e", 0.3374, 0.7286, 0.025], ["O", "4e", 0.4117, 0.0184, 0.0231]], "relaxed_in": "r²SCAN", "starting_structure": "a calculated one from the Materials Project"}, "values": {"net_doping_per_cm3": [1e+18, 1e+19, 1e+20, 1e+21], "seebeck_coefficient_microvolt_per_K": {"300 K": [-773, -575, -376, -170], "600 K": [-782, -583, -384, -177], "900 K": [-784, -585, -386, -179]}, "seebeck_coefficient_with_scattering_by_density_of_states_microvolt_per_K": {"300 K": [-768, -570, -371, -168], "600 K": [-783, -585, -386, -179], "900 K": [-786, -587, -388, -181]}, "seebeck_coefficient_by_axis_microvolt_per_K": {"best conducting": {"300 K": [-777, -578, -379, -173], "600 K": [-783, -585, -385, -178], "900 K": [-784, -586, -387, -179]}, "second": {"300 K": [null, null, null, null], "600 K": [null, null, null, null], "900 K": [null, null, null, null]}, "third": {"300 K": [-749, -551, -352, -146], "600 K": [-770, -571, -372, -165], "900 K": [-776, -577, -378, -171]}}, "conductivity_over_relaxation_time_1e18_per_ohm_m_s": {"300 K": [0.0008, 0.0079, 0.079, 0.7], "600 K": [0.00042, 0.0042, 0.041, 0.37], "900 K": [0.00028, 0.0028, 0.028, 0.25]}, "conductivity_over_relaxation_time_by_axis_1e18_per_ohm_m_s": {"best conducting": {"300 K": [0.0021, 0.021, 0.21, 1.9], "600 K": [0.0011, 0.011, 0.11, 1.0], "900 K": [0.00076, 0.0076, 0.076, 0.68]}, "second": {"300 K": [null, null, null, null], "600 K": [null, null, null, null], "900 K": [null, null, null, null]}, "third": {"300 K": [6.2e-05, 0.00062, 0.0061, 0.05], "600 K": [2.8e-05, 0.00028, 0.0028, 0.024], "900 K": [1.8e-05, 0.00018, 0.0018, 0.016]}}, "fermi_level_above_the_conduction_band_bottom_eV": {"300 K": [-0.2, -0.14, -0.08, -0.02], "600 K": [-0.43, -0.31, -0.19, -0.07], "900 K": [-0.67, -0.49, -0.31, -0.12]}, "conductivity_mass_in_electron_masses": {"300 K": [35, 35, 36, 40], "600 K": [68, 68, 68, 76], "900 K": [100, 100, 100, 110]}, "seebeck_mass_in_electron_masses": {"300 K": [8.7, 8.7, 8.6, 7.3], "600 K": [4.7, 4.7, 4.6, 3.9], "900 K": [3.2, 3.1, 3.1, 2.6]}, "highest_power_factor_over_relaxation_time_1e10_W_per_m_K2_s": {"300 K": 2.1, "600 K": 1.2, "900 K": 0.81}, "doping_at_that_power_factor_per_cm3": {"300 K": 7e+20, "600 K": 7e+20, "900 K": 7e+20}, "seebeck_coefficient_at_that_power_factor_microvolt_per_K": {"300 K": -206, "600 K": -206, "900 K": -208}, "gap_of_these_bands_eV": 4.58}, "ground_state": {"method": "r²SCAN", "program": "dft", "energy_above_hull_meV_per_atom": 66, "magnetic_order": "none"}, "notes_on_the_results": {"notes": ["The electrons are so heavy that they may hop rather than move in bands, which the calculation assumes.", "The bands have a gap of 4.58 eV, against a gap of 4.58 eV without spin–orbit coupling.", "Within 0.3 eV of their bottom, the conduction bands have minima at the zone-boundary point k = (0.5, 0, 0) (one valley) and at the zone-boundary point k = (0.5, 0, −0.5) (one valley, 0.01 eV higher). Here k is in the reciprocal axes of the conventional cell. Valleys with a barrier of under 15 meV between them count as one. Where two bands cross, the interpolation can make the crossing look like a valley.", "The sums count the calculated bands' states within 1.2 eV of the band edges, with BoltzTraP2's limit on the Fermi function's argument (fd._FD_XMAX) set to 60. For the second set, our script finds the mean squared velocity at each energy in bins of 0.005 meV, on up to eight randomly shifted k-meshes.", "BoltzTraP2 interpolated the bands from 112 k-points that symmetry leaves distinct, and misses further points near the edges by about 2 meV. The crystal's lattice planes lie up to 8.4 Å apart, so each k-point near a band edge was put on a line of 12 across the zone, at right angles to those planes. As a check, the sums were repeated with lines of half as many, and with a Fourier series that is smoother from one line to the next, each time with other random shifts. That changes the given tables of Seebeck coefficients and conductivities by 1% or less, with a coefficient's size taken as at least 86 μV/K and at most 500. Any that it changes by over 5%, or doesn't give, is null, as is an axis's coefficient wherever its conductivity is. So is any mass or power factor that rests on one, or itself changes by over 10%, or whose best doping isn't settled.", "The values without an axis are for grains of all orientations side by side. In so low a symmetry the axes are the conductivity's principal ones, which are found anew at each doping and temperature. It can conduct under 5% as well along the third as it does at best, so the coefficient there is of little use.", "The remaining notes are on the crystal's structure and ground state.", "Learned potentials relaxed some other structures of this formula and put them higher, and DFT didn't calculate them, so one may still be lower."]}, "run_times": {"this_property": ["r²SCAN+SOC single point with band energies, 2 runs (24 atoms, 24 k-points, bands at 32 k-points): 38 to 53 s each on 16 vCPUs (Intel Xeon).", "r²SCAN+SOC single point with band energies (24 atoms, 24 k-points, bands at 86 k-points): 59 s on 16 vCPUs (Intel Xeon).", "BoltzTraP2, band interpolation and Boltzmann transport, 3 runs (24 atoms, 12 bands): from 10 s (64 irreducible k-points) to 11 s (112 irreducible k-points) on 4 vCPUs (Intel Xeon), summing to 32 s.", "BoltzTraP2, band interpolation and search for valleys (24 atoms, 12 bands, 32 irreducible k-points): 1 s on 4 vCPUs (AMD EPYC).", "Together these used 42 vCPU-minutes."]}}